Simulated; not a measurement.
{"formula": "NiS3O9", "space_group": "Cc", "property": "surface energy and band edges", "of": {"face": "(2 0 -1)", "terminations": ["2 O, with half a plane of O at 0.52 Å and S at 0.96 Å beneath it as cut", "half a plane of O, with S at 1.37 Å, O at 1.52 Å, 2 O at 1.73 Å, NiO at 1.89 Å, SO at 2.35 Å, S at 2.84 Å, 2 O at 3.30 Å and 2 O at 3.80 Å beneath it as cut"]}, "method": {"name": "r²SCAN+U (U = 2.4 eV on Ni) on a slab", "program": "dft"}, "notes": ["The cut isn't flat, but goes round some atoms.", "The cut breaks 5.5 Ni–O (2.00 to 2.10 Å) bonds per nm², for the two new faces together.", "The slab's two sides differ, so its energy and stress are their means, and any pair of numbers is in the order of the terminations.", "With a U, the d or f electrons at a face may have several states, and no other was sought.", "The slab is bare and stoichiometric. A learned potential (PET-OMat) chose its cut.", "The remaining notes are on the crystal's structure and ground state.", "In our tests on oxides of divalent Mn or Ni, the gap in r²SCAN with a U was mostly too narrow, by up to 1.8 eV.", "r²SCAN+U can choose the wrong magnetic order, or give one to a crystal that really has none."], "caution": "Some of these results are doubtful; see the notes after them.", "structure": {"cell": {"a": 13.49, "b": 7.14, "c": 9.301, "beta": 126.18}, "sites": [["Ni", "4a", 0, 0.2507, 0], ["S", "4a", 0.1162, 0.435, 0.81], ["S", "4a", 0.2242, -0.034, 0.8054], ["S", "4a", 0.3537, 0.4674, 0.6361], ["O", "4a", 0.0817, 0.2849, 0.6876], ["O", "4a", 0.061, 0.4341, 0.9056], ["O", "4a", 0.1088, 0.3771, 0.2413], ["O", "4a", 0.1651, 0.0857, 0.1205], ["O", "4a", 0.2625, 0.4004, 0.9569], ["O", "4a", 0.2843, 0.3096, 0.6241], ["O", "4a", 0.3558, 0.0635, 0.4207], ["O", "4a", 0.3892, 0.4, 0.277], ["O", "4a", 0.4547, 0.4273, 0.6246]], "relaxed_in": "r²SCAN+U (U = 2.4 eV on Ni)", "starting_structure": "a calculated one from the Alexandria database", "slab": {"atoms": 78, "thickness_A": 20.0, "surface_cell": {"a": 7.14, "b": 8.41, "gamma": 115.1}}}, "values": {"mean_surface_energy_J_per_m2": null, "ionisation_energy_eV": null, "electron_affinity_eV": null}, "ground_state": {"method": "r²SCAN+U", "program": "dft", "energy_above_hull_meV_per_atom": 43, "magnetic_order": "antiferromagnetic"}, "notes_on_the_results": {"notes": ["As cut, the slab has an electric field inside, from a polar cut or from charge that passes between its sides, and it wasn't relaxed. Another termination of this face needn't have one. Such a field tilts a slab's levels, and makes its energy depend on its thickness. So its figures are unreliable, and none is given as a value.", "The remaining notes are on the crystal's structure and ground state.", "The crystal's relaxation moved far from the starting structure."], "on_the_method": {"known_error": "None applies, since it gives no value."}}, "run_times": {"this_property": ["The learned potential PET-OMat, first guess at the structure, which DFT may not use (26 atoms): 16 s on 4 vCPUs (AMD EPYC).", "The learned potential PET-OMat, screening and relaxations of candidate slabs, 6 runs (at most 96 atoms): from 1.8 min (1 face) to 7.5 min (12 faces) on 16 vCPUs, summing to 21 min.", "r²SCAN+U single point, 34 runs (spin-polarised): from 21 s (26 atoms, 36 k-points) to 27 min (130 atoms, 35 k-points, cell with vacuum) on 16 vCPUs, summing to 3.6 h.", "r²SCAN+U single point (26 atoms, 665 k-points, spin-polarised): 13 s on one H100 GPU.", "r²SCAN+U single point (26 atoms, 42 k-points, spin-polarised): 40 s on 4 vCPUs (AMD EPYC).", "r²SCAN+U relaxation in a fixed cell, 4 runs (4 k-points, spin-polarised, cell with vacuum): from 2.3 min (78 atoms, 9 steps) to 20 min (130 atoms, 24 steps) on 16 vCPUs, summing to 29 min.", "r²SCAN+U single point with band energies, 3 runs (spin-polarised): from 22 s (26 atoms, 3×3×3 k-mesh, bands at 1 k-point) to 9.4 min (130 atoms, 6 k-points, bands at 14 k-points, cell with vacuum) on 16 vCPUs (Intel Xeon), summing to 18 min.", "HSE06 single point with band energies (26 atoms, 3×3×3 k-mesh, bands at 3 k-points, spin-polarised): 2.6 min on 16 vCPUs (Intel Xeon).", "HSE06 single point (78 atoms, 4 k-points, spin-polarised, cell with vacuum): 8.4 min on 16 vCPUs (Intel Xeon).", "Together these used 79 vCPU-hours and 13 s of an H100.", "These runs were for 12 cuts of its faces together."]}}